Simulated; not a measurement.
{"film": "amorphous Ga–Zn oxide (Ga:Zn = 2:1)", "defect": "one N in place of an O", "series": "N atoms in place of O in amorphous Ga–Zn oxide (Ga:Zn = 2:1), from site to site", "method": "Plane-wave PAW DFT in our DFT code, at the one k-point (¼, ¼, ¼) and at the film's own fixed lattice. r²SCAN found the structures, with the middle of a smooth cutoff at 330 eV in the searches and then at 540 eV. HSE06, DD-PBE0 and HISS are single points at those structures, at 510 eV. DD-PBE0 has 1/ε∞ = 0.313 of exact exchange, by the film's calculated ε∞, and HISS is a double range-separated hybrid. An even number of electrons was relaxed without spin, and then tested for a lower magnetic state in r²SCAN, but not in the hybrids. \"HSE06, relaxed\" is no single point, but has each structure converged again in HSE06. At each charge DFT relaxed starting structures about the site. Where a first round of those gave a form of the wanted sort, with an even number of electrons, a learned potential proposed more. The lowest form of that sort was taken, which needn't be the lowest in the cell. Where hops were searched, it then settled, step by step, into any lower minimum that it reaches with its charge kept, either over less than 0.2 eV or, if that minimum is no hop away, by a way no higher than its lowest hop. The film wasn't annealed about it. At −1 it's the ion N³⁻ at the chosen O's site, or within 2.5 Å of it. At 0 that N has one hole, and at +1 it's bonded to a neighbouring O, wherever the two then lie. A lone N with two holes, or one that is bonded to several O, wasn't searched. A single hole counts as trapped if two atoms have at least 0.45 of its spin in r²SCAN, by Hirshfeld's moments. r²SCAN tends to spread a hole, and to distort the film too little about it. It may find none where a hybrid would, and the hybrids' single points may bind one too weakly. That, or a missed form, would make the correlation energy U too low. A formation energy has the Fermi level at the same method's conduction edge, counts N from ½N₂ and O from ½O₂ at rest, and has Kumagai and Oba's correction for a charge's images. A level (q/q′) is the Fermi level at which those charges' lowest forms tie. Unless they say otherwise, levels are counted from the same method's conduction edge in the perfect cell, with its atoms at rest, so a positive one is in the band. The valence edge is that cell's highest filled level, and a level under it means that the holes would rather be in the band. Two charges' forms may lie at different places, and what is calculated from both then includes the energy of that move. The edges are from a 2×2×2 mesh through Γ. Electrons that spread over more than a quarter of the atoms are the band's, and give no value. Atoms' charges and spins, lengths and harmonic wavenumbers are r²SCAN's, the last with all but the defect's own atoms held. A free energy adds the ideal gases, those atoms' modes and an O₂'s spin states, less the chosen O's three modes for each O of the film that those atoms include or replace, and no other change in the film's vibrations or edges. To see whether the glass itself had relaxed, each of r²SCAN's forms was undone and relaxed, which can miss a gain. A form one hop away wasn't, and may include one. It's the end of a hop that was recorded, and others may end lower. In, Ga and Zn count as bonded to O, F or N within 2.65, 2.35 and 2.5 Å, and to Cl within 0.35 more. Two anions are bonded within 2.1 Å, or 2.3 with Cl. A metal's count of O leaves out an added O₂. Its bond to O is broken or made if it passes that length by 0.15 Å on both sides. Coordinates are in Å from the middle of the defect's anions, or from the O that has most of a lone hole, as are a form's distances to the chosen site and to other forms. The film's change leaves out any atom that is added or taken out, with its bonds.", "film's_making": "The film is modelled by 8 cubic, periodic and stoichiometric cells of 168 atoms, with no surface and no hydrogen of their own. A learned potential cooled each from a melt, at 10 K/ps from 1,900 to 700 K, at no pressure. r²SCAN relaxed the cells to zero pressure, though a cube keeps a shear stress of about 1 GPa, and aged them: it put a vacancy (neutral, and +2) or a proton at each O, or a hydride beside each metal atom, relaxed, undid that and relaxed again, and kept any form that was over 0.04 eV lower with no O–O or metal–metal bond. A wider search can still find lower ones. A sputtered or ALD film isn't made so, and its structure may differ.", "known_errors": "At 30 sites of ten such defects in three compositions, r²SCAN's search was repeated with up to twice the starts and other random shakes. Of their 55 forms, 51 kept their energy within 0.05 eV. The other four differed by 0.3 to 0.5 eV (20 to 35% of r²SCAN's mean gap), two each way, so a search can miss a lower form. In cells four times as large, relaxed again in r²SCAN at the lower cutoff and with no new search, 55 formation energies moved by 0.13 eV, and 39 levels by 0.12 (root mean squares; both about 9% of that gap). Those of charged added O, of two holes and of two trapped electrons moved by up to 0.5. At the same structures, 16 r²SCAN levels differed in VASP by 0.04 eV, and 47 formation energies by 0.08 (root mean squares; 3 and 6% of that gap). From each method's conduction edge, 27 two-electron levels of added O, and of N, F or Cl in an O's place, lay on average 0.60 eV higher in r²SCAN than in the RPA with G₀W₀'s edge, and 0.42 higher in HSE06 (20 and 14% of G₀W₀'s gap). DD-PBE0's and HISS's differed from the RPA's by 2 and 4% of it (root mean squares).", "lab_check": "No energy or level of this defect in an amorphous film was compared with a measurement, so those and their trends with composition are unchecked. In crystals, the enthalpies of making Zn₃N₂, GaN and InN from their metals' oxides and N₂, with O₂ given off, were compared with measured ones, at 298 K and with r²SCAN's harmonic modes. HSE06's were 8% too low (0.39 eV for each N; a root mean square), which misses our bar of 0.2 eV, DD-PBE0's 8%, r²SCAN's 6% and HISS's 3%. HSE06's changes between metals were off by 22% of the measured changes, within our bar of 50%. In crystalline ZnO, the (0/−1) level's depth under the conduction edge was compared with a measured optical threshold. HSE06's was 45% too shallow (0.95 eV), which misses our bar of 0.3 eV, r²SCAN's 72%, DD-PBE0's 30% and HISS's 27%, though a threshold can overstate a level's depth. There HSE06 puts most of the neutral form's hole on N, as is observed. The level's change between oxides is unchecked. HSE06's gap of amorphous InGaZnO₄ is 21% under measured ones, and DD-PBE0's and HISS's are 8 to 9% over.", "cell": {"atoms": "Ga48 Zn24 O96", "side_Å": 12.94, "film's_density_g/cm³": 5.08}, "site": "cell 8, site 148 (Ga2Zn), an O that was chosen at random, apart from its cell's others", "that_O_in_the_perfect_film": {"its_metals_(and_how_many_O_each_has)": "Ga at 1.83 Å (4 O), Ga at 1.94 Å (5 O), Zn at 2.09 Å (4 O)", "Bader_charge_e": -1.34, "electron's_potential_energy_over_the_mean_at_O_eV": 0.29, "atoms_within_3.5_Å_of_it_xyz": "O 0.00 0.00 0.00; Ga -0.07 0.55 1.75; Ga -0.43 0.19 -1.88; Zn 1.77 -1.08 -0.26; Ga -2.22 -0.76 0.27; O -2.27 0.45 -1.12; O 1.30 -0.69 -2.11; O -1.68 -0.35 2.02; O 1.14 -2.57 0.76; O -0.15 2.40 1.95; O 1.38 0.14 2.77; O -1.93 -2.47 -0.45; O -0.07 3.29 -0.65; Zn -0.37 -3.40 -0.12; O -0.52 1.66 -2.99; O -1.01 -1.24 -3.11"}, "cell's_gap_eV": {"r²SCAN": 2.05, "HSE06": 3.3, "DD-PBE0": 4.65, "HISS": 4.25, "HSE06, relaxed": 3.33}, "calculated_static_permittivity_in_the_correction": 10.4, "charges": [{"charge": "+1", "starting_structures": "33", "it_is": "N bonded to an O", "bonds": ["O–N at 1.535 Å"], "its_anions": [{"atom": "O", "its_metals_(and_how_many_O_each_has)": "Zn at 1.95 Å (4 O), Ga at 1.99 Å (5 O)", "Bader_charge_e": -0.88}, {"atom": "N", "its_metals_(and_how_many_O_each_has)": "Ga at 1.91 Å (3 O), Ga at 1.94 Å (3 O), Zn at 2.09 Å (3 O)", "Bader_charge_e": -0.93}], "from_the_chosen_site_Å": 1.01, "film's_change": {"furthest_move": "O by 1.44 Å", "move_over_0.5_Å": "2 O, 5 Ga and 3 Zn", "bonds_broken": "5 Ga–O and 3 Zn–O", "bonds_made": "4 Ga–O and 3 Zn–O"}, "atoms_within_3.5_Å_xyz": "O -0.54 -0.55 0.01; N 0.54 0.55 -0.01; Ga -0.18 1.14 -1.67; Ga 0.55 1.28 1.78; Ga -2.15 0.46 0.63; Zn 0.21 -2.34 0.14; Zn 2.44 -0.28 -0.21; O -1.09 0.53 2.25; O -1.91 1.49 -0.96; O 1.89 -1.74 0.89; O -0.41 -0.32 -2.88; O 2.27 -0.08 -2.16; Ga 1.11 -1.37 -2.85; O 0.82 -2.81 -1.77", "its_own_atoms'_wavenumbers_cm⁻¹": [754, 710, 608, 499, 333, 288], "highest_filled_Kohn–Sham_level,_where_it's_over_the_valence_edge_and_lies_at_the_defect,_from_the_conduction_edge_eV": {"r²SCAN": -1.87, "HSE06": -3.04, "DD-PBE0": -4.36, "HISS": -3.93, "HSE06, relaxed": -2.99}, "formation_energy_eV": {"r²SCAN": 6.28, "HSE06": 6.59, "DD-PBE0": 7.29, "HISS": 7.46, "HSE06, relaxed": 6.59}, "of_which_the_images'_correction_in_r²SCAN_eV": 0.1, "to_add_for_a_free_energy_eV": {"against": "1 bar of N₂ and 0.2 bar of O₂"}}, {"charge": "0", "starting_structures": "8, of which 1 shared their charge with a band, or had no bond to hold it", "its_anions": [{"atom": "N", "its_metals_(and_how_many_O_each_has)": "Ga at 1.89 Å (3 O), Ga at 1.91 Å (3 O), Zn at 2.00 Å (3 O)", "Bader_charge_e": -1.16, "spin": 0.78}], "atoms_with_at_least_0.1_of_the_hole's_spin": [{"atom": "N", "its_metals_(and_how_many_O_each_has)": "Ga at 1.89 Å (3 O), Ga at 1.91 Å (3 O), Zn at 2.00 Å (3 O)", "Bader_charge_e": -1.16, "spin": 0.78, "is_the_defect's_own_atom": true}], "from_the_chosen_site_Å": 0.4, "film's_change": {"furthest_move": "O by 0.68 Å", "move_over_0.5_Å": "2 O and 1 Ga", "bonds_broken": "1 Ga–O and 1 Zn–O", "bonds_made": "2 Ga–O and 2 Zn–O"}, "atoms_within_3.5_Å_xyz": "N 0.00 0.00 0.00; Ga -1.06 0.15 -1.56; Ga -0.33 0.35 1.85; Zn 1.59 -1.19 -0.26; O 0.83 -2.63 0.83; O 1.50 -1.13 -2.21; O -2.77 0.43 -0.79; O -1.88 -0.61 2.24; O -0.50 2.23 2.10; O 1.07 0.02 2.96; O -0.39 3.13 -0.48; Ga -3.04 -0.62 0.74; O -2.33 -2.30 -0.15; O -0.95 1.53 -2.75; O 3.19 -0.58 0.58; O 2.27 2.24 0.90; O -1.28 -1.28 -2.78; Zn 2.66 0.67 1.97; Zn -0.80 -3.33 0.08; Ga 0.72 3.19 1.03", "formation_energy_eV": {"r²SCAN": 4.68, "HSE06": 4.84, "DD-PBE0": 4.9, "HISS": 5.04, "HSE06, relaxed": 4.84}}, {"charge": "−1", "starting_structures": "25", "it_is": "a nitride ion", "its_anions": [{"atom": "N", "its_metals_(and_how_many_O_each_has)": "Ga at 1.86 Å (3 O), Ga at 1.88 Å (3 O), Zn at 2.02 Å (3 O), Ga at 2.15 Å (4 O)", "Bader_charge_e": -1.62}], "from_the_chosen_site_Å": 0.2, "film's_change": {"furthest_move": "O by 0.57 Å", "move_over_0.5_Å": "1 O and 1 Ga", "bonds_broken": "1 Ga–O", "bonds_made": "1 Ga–O and 2 Zn–O"}, "atoms_within_3.5_Å_xyz": "N 0.00 0.00 0.00; Ga -0.57 0.54 -1.69; Ga -0.01 0.66 1.76; Zn 1.78 -0.93 -0.19; Ga -2.03 -0.61 0.33; O -2.35 0.75 -0.96; O -1.67 -0.17 2.15; O 1.19 -2.48 0.85; O 1.78 -0.77 -2.19; O -1.91 -2.35 -0.41; O -0.91 -0.94 -2.90; O 1.39 0.29 2.90; O -0.13 2.53 2.04; Zn -0.35 -3.24 0.01; O -0.06 3.43 -0.53", "its_own_atoms'_wavenumbers_cm⁻¹": [784, 562, 355], "highest_filled_Kohn–Sham_level,_where_it's_over_the_valence_edge_and_lies_at_the_defect,_from_the_conduction_edge_eV": {"r²SCAN": -1.34, "HSE06": -2.42, "DD-PBE0": -3.71, "HISS": -3.23, "HSE06, relaxed": -2.46}, "formation_energy_eV": {"r²SCAN": 3.68, "HSE06": 3.43, "DD-PBE0": 2.95, "HISS": 3.34, "HSE06, relaxed": 3.41}, "of_which_the_images'_correction_in_r²SCAN_eV": 0.12, "to_add_for_a_free_energy_eV": {"against": "1 bar of N₂ and 0.2 bar of O₂"}}], "between_the_charges'_forms_in_r²SCAN_Å": {"+1 and 0": 1.4, "+1 and −1": 0.9, "0 and −1": 0.5}, "levels_from_the_conduction_edge_eV": {"(+1/−1)": {"r²SCAN": -1.3, "HSE06": -1.58, "DD-PBE0": -2.17, "HISS": -2.06, "HSE06, relaxed": -1.59}, "(+1/0)": {"r²SCAN": -1.6, "HSE06": -1.75, "DD-PBE0": -2.39, "HISS": -2.42, "HSE06, relaxed": -1.75}, "(0/−1)": {"r²SCAN": -1.0, "HSE06": -1.41, "DD-PBE0": -1.95, "HISS": -1.71, "HSE06, relaxed": -1.42}}, "those_levels_over_the_valence_edge_eV": {"(+1/−1)": {"r²SCAN": 0.75, "HSE06": 1.73, "DD-PBE0": 2.49, "HISS": 2.19, "HSE06, relaxed": 1.75}, "(+1/0)": {"r²SCAN": 0.46, "HSE06": 1.56, "DD-PBE0": 2.27, "HISS": 1.83, "HSE06, relaxed": 1.58}, "(0/−1)": {"r²SCAN": 1.05, "HSE06": 1.9, "DD-PBE0": 2.7, "HISS": 2.54, "HSE06, relaxed": 1.91}}, "correlation_energy_U,_the_second_electron's_level_less_the_first's_eV": {"r²SCAN": 0.59, "HSE06": 0.34, "DD-PBE0": 0.44, "HISS": 0.71, "HSE06, relaxed": 0.33}, "stablest_of_these_charges_at_the_conduction_edge,_before_any_hop": {"r²SCAN": "−1", "HSE06": "−1", "DD-PBE0": "−1", "HISS": "−1", "HSE06, relaxed": "−1"}, "those_methods_agree_on_it": true, "formation_energy_of_this_site's_bare_vacancy,_before_any_settling_elsewhere,_by_charge_eV": {"+2": {"r²SCAN": 4.59, "HSE06": 5.02, "DD-PBE0": 6.24, "HISS": 6.18, "HSE06, relaxed": 5.06}, "0": {"r²SCAN": 3.81, "HSE06": 3.63, "DD-PBE0": 3.75, "HISS": 4.04, "HSE06, relaxed": 3.63}}, "energy_of_filling_it_from_½N₂,_with_electrons_at_the_conduction_edge_eV": {"from charge 0 to −1": {"r²SCAN": -0.13, "HSE06": -0.2, "DD-PBE0": -0.8, "HISS": -0.7, "HSE06, relaxed": -0.21}, "from charge +2 to −1": {"r²SCAN": -0.91, "HSE06": -1.59, "DD-PBE0": -3.29, "HISS": -2.84, "HSE06, relaxed": -1.64}}, "notes": ["At charge +1, the film doesn't go back once the defect is undone, but in r²SCAN stays 0.21 eV over where it began."], "note_on_the_runs": "A run of rough relaxations has up to four, with the time of all and the steps of the longest.", "run_times": ["rough r²SCAN relaxations of a search, in our DFT code, 40 runs (168 atoms): 88 to 2,835 s each on 4 vCPUs (AMD EPYC, Intel Xeon).", "relaxations with a learned potential, and not DFT, 2 runs (168 atoms): 6 to 8 s each on one shared H100.", "r²SCAN relaxation and single point, in our DFT code, 6 runs (168 atoms): 240 to 843 s each on 8 vCPUs (AMD EPYC, Intel Xeon).", "single points in HSE06, DD-PBE0, HISS, with the search for lower states, in our DFT code, 4 runs (168 atoms): 42 to 99 s each on one H100.", "HSE06 relaxation and single point, in our DFT code, 4 runs (168 atoms): 20 to 48 s each on one H100.", "r²SCAN force constants by finite differences, in our DFT code, 3 runs (168 atoms): 286 to 509 s each on 8 vCPUs (AMD EPYC, Intel Xeon).", "the molecule N₂ in each method, with its modes, in our DFT code (2 atoms): 212 s on 8 vCPUs (Intel Xeon).", "the molecule O₂ in each method, in our DFT code (2 atoms): 43 s on one H200.", "single points in r²SCAN, HSE06, DD-PBE0, HISS, with the search for lower states, in our DFT code (168 atoms): 124 s on one H100.", "single points in HSE06, with the search for lower states, in our DFT code (168 atoms): 38 s on one H100."]}